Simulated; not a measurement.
{"material": "PdSn₂ with Cu on 2 of 8 Pd sites and Pb on 2 of 16 Sn sites", "family": "alloyed compounds of solder joints and wire bonds", "design": {"compound": "PdSn2", "pad_additive": "Cu", "pad_percent": 30, "solder_additive": "Pb", "solder_percent": 10}, "formula": "Pd3CuSn7Pb", "started_from": "a measured structure of the plain compound (Solid State Sciences 6, 147, 2004; Crystallography Open Database 1536200)", "space_group_of_that_start": "I4_1/acd", "method": "r²SCAN, at 0 K, with the cell and atoms relaxed and without spin–orbit coupling", "check_against_measurements": {"summary": "For plain compounds the change of volume passed its check against diffraction, where differences between two missed by 1.6 percentage points (root mean square, 106 crystals), or 2.1 for those of Fe and Co (19). So did an additive's effect on it in alloys without Fe or Co, missing by 0.8 in 10 series. The heat was compared with calorimetry on 52 crystals, and on 11 additions, whose effects it missed by 3.7 kJ for each mole of atoms, against a bar of 2.5, and the energy above rivals is unchecked.", "properties": {"change of volume": {"bar": "missed, with an error in an additive's effect of 1.01 percentage points in alloys with Fe or Co, the only ones that missed, against a bar of 1 and 1.7 for predicting no change", "least_change_taken_as_resolved": "2.2 percentage points"}, "heat of reaction": {"bar": "missed, with an error in a change of 11 kJ for each mole of atoms, against a bar of 8 and 27 for predicting no change", "least_change_taken_as_resolved": "11.1 kJ/mol of atoms"}}}, "warnings": "The compound is in the lowest of the ordered structures that were tried, which isn't always the one that is known, and it may form only when hot or under pressure. Most measured compounds of Cu, Ni, Fe and Co give out more heat than is calculated, so a positive heat needn't mean that one doesn't form. The rivals are the elements and a list of binary compounds, calculated in the same way, with no solid solutions or ternary compounds. Phonons aren't tested.", "volume_change_on_forming_from_the_solid_elements_percent": -5.4, "heat_of_formation_kJ_per_mole_of_atoms": -27.55, "energy_above_its_rivals_kJ_per_mole_of_atoms": 3.64, "rivals_lowest_mixture_by_shares_of_the_atoms": {"Pb": 0.083, "CuSn": 0.167, "PdSn2": 0.75}, "largest_move_of_an_atom_on_relaxing_angstrom": 0.15, "largest_strain_of_the_cells_shape_percent": 0.6, "passes_the_test_of_stability": true, "test_of_stability": "On relaxing, no atom moves by over 0.6 Å and the cell's shape strains by at most 12%. The crystal also lies at most 5 kJ for each mole of atoms above its rivals, or, if the compound without additives already lies above its own rivals, at most 5 kJ more than that.", "volume_cubic_angstrom_per_atom": 22.097, "density_g_per_cm3": 8.899, "structure_before_relaxing": {"cell_angstrom": [[12.7731, -3.2897, 0.0], [12.7731, 3.2897, 0.0], [-1.6945, 0.0, 6.3574]], "symbols": ["Cu", "Pd", "Pd", "Pd", "Pd", "Cu", "Pd", "Pd", "Pb", "Sn", "Sn", "Sn", "Sn", "Pb", "Sn", "Sn", "Sn", "Sn", "Sn", "Sn", "Sn", "Sn", "Sn", "Sn"], "fractional_positions": [[0.9417, 0.4417, 0.4417], [0.8083, 0.3083, 0.8083], [0.6917, 0.1917, 0.6917], [0.0583, 0.5583, 0.5583], [0.3083, 0.8083, 0.3083], [0.4417, 0.9417, 0.9417], [0.5583, 0.0583, 0.0583], [0.1917, 0.6917, 0.1917], [0.625, 0.625, 0.6224], [0.125, 0.125, 0.6276], [0.8724, 0.8776, 0.875], [0.8776, 0.8724, 0.375], [0.125, 0.125, 0.1276], [0.625, 0.625, 0.1224], [0.3776, 0.3724, 0.375], [0.3724, 0.3776, 0.875], [0.9078, 0.0922, 0.4078], [0.8422, 0.6578, 0.8422], [0.6578, 0.8422, 0.3422], [0.0922, 0.9078, 0.9078], [0.5922, 0.4078, 0.0922], [0.1578, 0.3422, 0.1578], [0.3422, 0.1578, 0.6578], [0.4078, 0.5922, 0.5922]]}, "structure_after_relaxing": {"cell_angstrom": [[12.6675, -3.2939, 0.003], [12.6675, 3.2939, 0.003], [-1.6791, -0.0, 6.3546]], "symbols": ["Cu", "Pd", "Pd", "Pd", "Pd", "Cu", "Pd", "Pd", "Pb", "Sn", "Sn", "Sn", "Sn", "Pb", "Sn", "Sn", "Sn", "Sn", "Sn", "Sn", "Sn", "Sn", "Sn", "Sn"], "fractional_positions": [[0.96389, 0.42732, 0.44513], [0.82107, 0.29068, 0.80277], [0.69172, 0.18842, 0.69276], [0.05846, 0.55449, 0.56051], [0.29068, 0.82107, 0.30277], [0.42732, 0.96389, 0.94513], [0.55449, 0.05846, 0.06051], [0.18842, 0.69172, 0.19276], [0.62922, 0.62443, 0.62202], [0.1283, 0.12333, 0.62065], [0.87589, 0.87332, 0.87814], [0.87332, 0.87589, 0.37814], [0.12333, 0.1283, 0.12065], [0.62443, 0.62922, 0.12202], [0.37363, 0.37577, 0.37823], [0.37577, 0.37363, 0.87823], [0.90232, 0.09512, 0.40444], [0.84008, 0.66318, 0.8457], [0.66318, 0.84008, 0.3457], [0.09512, 0.90232, 0.90444], [0.58744, 0.41036, 0.08926], [0.15584, 0.34572, 0.1604], [0.34572, 0.15584, 0.6604], [0.41036, 0.58744, 0.58926]]}, "additives_sites": "One ordered arrangement, the lowest that the learned potential PET-MAD found on relaxing candidates. It also gave the starting volume.", "run_times": ["search of arrangements with the learned potential PET-MAD (24 atoms): 66 s on 16 vCPUs (AMD EPYC).", "r²SCAN relaxation of the cell, 2 runs (24 atoms): 525 to 594 s each on 16 vCPUs (AMD EPYC).", "r²SCAN bands in the DFT code (24 atoms): 193 s on 16 vCPUs (Intel Xeon)."]}